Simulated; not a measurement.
{"formula": "Zr2Pd3Al", "space_group": "P6_3/mmc", "property": "a calculation that gave no result", "of": {"calculation": "magnetocrystalline anisotropy", "settings": {"functional": "r2SCAN", "self-consistent": false}}, "method": {"name": "magnetocrystalline anisotropy, for the crystal as relaxed in r²SCAN", "program": "dft"}, "notes": ["The remaining notes are on the crystal's structure and ground state.", "r²SCAN can give a metal moments that are too large, or that the real one lacks, and can choose the wrong order."], "structure": {"cell": {"a": 5.4, "c": 8.114}, "sites": [["Zr", "4f", "1/3", "2/3", 0.0587], ["Pd", "6h", 0.8308, 0.6616, 0.25], ["Al", "2a", 0, 0, 0]], "relaxed_in": "r²SCAN", "starting_structure": "a calculated one from the Open Quantum Materials Database"}, "ground_state": {"method": "r²SCAN", "program": "dft", "energy_above_hull_meV_per_atom": 79, "magnetic_order": "ferromagnetic"}, "notes_on_the_results": {"notes": ["The anisotropy is not settled, since the spins' response to spin–orbit coupling could not be solved."]}, "run_times": {"this_calculation": ["r²SCAN single point with force-theorem magnetic anisotropy, stopped by an error (12 atoms, 245 k-points, spin-polarised): 50 s on 16 vCPUs (Intel Xeon)."]}}